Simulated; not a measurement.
{"formula": "Ba5Sn3", "space_group": "I4/mcm", "property": "surface energy and work function", "of": {"face": "(1 1 2)", "terminations": ["2 Ba, with Ba at 0.74 Å beneath it as cut", "Ba, with 2 Ba at 0.38 Å beneath it as cut"]}, "method": {"name": "r²SCAN on a slab", "program": "dft", "known_error": "In our r²SCAN tests, work functions were 0.2 eV too low on average and up to 0.7 (37 faces of 16 crystals), and five elements' mean surface energies within 21% of measurement; compounds' are untested."}, "notes": ["The surface stress is rough: in our test on one face of a metal, it went from 0.8 to 1.9 N/m with the mesh and the thickness.", "The cut breaks 11.6 Ba–Sn (3.58 to 4.29 Å) and 8.7 Ba–Ba (4.12 to 4.63 Å) bonds per nm², for the two new faces together.", "The slab's two sides differ, so its energy and stress are their means, and any pair of numbers is in the order of the terminations.", "The slab is bare and stoichiometric. A learned potential (PET-OMat) chose its cut and starting positions, from which r²SCAN relaxed it, with its middle held. A reconstruction may have been missed, and no other thickness was tried.", "The values leave out spin–orbit coupling."], "values": {"mean_surface_energy_J_per_m2": 0.49, "work_function_eV": [2.01, 2.19], "mean_tensile_surface_stress_averaged_over_directions_N_per_m": 0.6, "outer_atoms_move_out_from_slab_middle_A": [{"Ba": -0.27}, {"Ba": -0.27}]}, "structure": {"cell": {"a": 9.07, "c": 17.177}, "sites": [["Ba", "4c", 0, 0, 0], ["Ba", "16l", 0.1806, 0.6806, 0.1412], ["Sn", "4a", 0, 0, 0.25], ["Sn", "8h", 0.3857, 0.8857, 0]], "relaxed_in": "r²SCAN", "starting_structure": "a calculated one from the Materials Project", "slab": {"atoms": 32, "thickness_A": 10.3, "surface_cell": {"a": 10.72, "b": 12.83, "gamma": 90.0}}}, "ground_state": {"method": "r²SCAN", "program": "dft", "energy_above_hull_meV_per_atom": 16, "magnetic_order": "none"}, "notes_on_the_results": {"notes": ["Another cut of this face gives 0.45 J/m²."]}, "run_times": {"this_property": ["The learned potential PET-OMat, first guess at the structure, which DFT may not use (16 atoms): 7 s on 4 vCPUs (AMD EPYC).", "The learned potential PET-OMat, screening and relaxations of candidate slabs, 3 runs (at most 112 atoms): from 41 s (1 face) to 7.1 min (14 faces) on 16 vCPUs, summing to 8.8 min.", "r²SCAN relaxation in a fixed cell, 6 runs (cell with vacuum): from 36 s (32 atoms, 16 k-points, 4 steps) to 3.5 min (64 atoms, 12 k-points, 5 steps) on 16 vCPUs (AMD EPYC), summing to 9.5 min.", "r²SCAN single point, 10 runs: from 33 s (32 atoms, 36 k-points, cell with vacuum) to 4.0 min (64 atoms, 24 k-points, cell with vacuum) on 16 vCPUs (AMD EPYC), summing to 15 min.", "r²SCAN single point with band energies (32 atoms, 30 k-points, bands at 12 k-points, cell with vacuum): 2.1 min on 16 vCPUs (AMD EPYC).", "Together these used 9.5 vCPU-hours.", "These runs were for 6 cuts of its faces together."]}}